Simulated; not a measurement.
{"material": "amorphous SiO₂/largely crystalline HfO₂ with an oxide layer of 75% V and 25% Be", "family": "dipole layers between amorphous silica and largely crystalline hafnia", "design": {"dopant": "Be", "codopant": "V", "share": 75}, "added_cations_1e14_per_cm2": {"Be": 1.81, "V": 5.44}, "method": "Learned potentials made this structure. NEP89 quenched the two films, and PET-MAD relaxed them, and then, with every mass set to 25 u, melted the middle of the stack at 5000 K, held it at 3200 K for 4.5 ps, cooled it to 1400 K in 9 ps and then to 100 K, and relaxed it. r²SCAN at 500 eV (PAW, Γ point, dipole correction) then relaxed it for up to 12 steps, towards 0.12 eV/Å. Atoms tagged 0 stayed where the potentials put them, and those tagged 2 moved as one body. The undoped stacks' and crystalline oxides' values were calculated beforehand in the DFT code, with the same PAW files. A threshold shift is the vacuum step of a blank, which is the same stack with a layer of HfO₂, less this stack's.", "check_against_measurements": "This method missed its check: for six elements, differences between mean shifts were 0.32 V off, where 0.25 was allowed and predicting no change gives 0.44. That supports a large change's direction, and not its size. The other quantities are unchecked. No measured shift was compared for Be. No measured shift was compared for V.", "limits": "There is no silicon channel, gate metal or fixed charge, and the layer was put at the interface by hand. The potentials have no explicit long-range electrostatics. PET-MAD's energies favour large dipoles more than r²SCAN's do, so it probably exaggerates differences between layers. The slab's free faces can set its gap. The melt's height is fixed by an assumed volume for each oxide, which the added thickness mostly repeats.", "note": "This is one small glass. Its step scatters from glass to glass by 0.6 to 1.2 V, depending on the layer, so only the mean of many is a prediction. A state's shares are as the DFT code divides it among the atoms, and another division would give other shares.", "zero_of_the_shifts": "The blank only adds HfO₂ to HfO₂, which should shift nothing, yet its vacuum step lies 0.26 ± 0.05 V from that of the stack with no layer, for an unknown cause. So the zero of these shifts is unsure by about that much, and those from the blank were mostly more negative than the measured ones.", "threshold_shift_of_all_cells_V": {"mean": 0.0, "standard_error": 0.072, "cells": 127, "mean_from_the_stack_with_no_layer": 0.265}, "r2SCAN": {"vacuum_step_hafnia_less_silica_eV": -1.57, "slab_gap_eV": 2.033, "highest_filled_state_shares": {"O": 0.92, "Si": 0.03, "Hf": 0.01, "V": 0.03, "Be": 0.02}, "lowest_empty_state_shares": {"O": 0.26, "Si": 0.01, "Hf": 0.01, "V": 0.72, "Be": 0.0}, "threshold_shift_V": 0.304, "largest_force_left_eV_per_angstrom": 0.087, "dopants": {"Be": {"effective_coordination_number": 2.92, "oxygen_bond_angstrom": 1.576, "share_of_its_oxygens_on_Si": 0.5, "share_of_its_oxygens_on_Hf": 0.5}, "V": {"effective_coordination_number": 3.91, "oxygen_bond_angstrom": 1.718, "share_of_its_oxygens_on_Si": 0.27, "share_of_its_oxygens_on_Hf": 0.5}}, "Si_O_Si_bridges": 39, "oxygens_on_one_Si": 18, "O_O_bonds": 0}, "structure_from_the_learned_potentials": {"cell_angstrom": [10.5, 10.5, 29.0], "elements": "O O Si O O O O O O Si Si O Si Si Si O O O Si O O O Si O O O Si Si O O Si O O O Si O Si O O Si O O O O O Si O Si O Si Si O O Si Si Si O O O O O Si O O O O Si Si O O O O Hf O O Hf Hf O O Hf O O O Hf O O O O O O O O O Hf O O O Hf Hf O O Hf O Hf O O Hf O Hf O Hf O O O Hf O Hf Hf O O O O O Hf Hf O Hf Hf Hf Hf O O O O O O Hf O O O O Hf O O O V O O V O O Be O V O O O V V O O O V Be O O O O O", "tags": "0111101110000010111110111110000101101110001000100110001101101110110101012112212111112221121122221122211112222121211112222211211211111122112222221111111111111111111111111", "positions_angstrom": [[4.499, 5.243, 7.848], [2.073, 2.872, 9.515], [1.896, 0.862, 12.46], [4.649, 4.75, 13.915], [1.935, 10.422, 11.17], [5.368, 9.921, 7.678], [4.197, 6.838, 12.513], [9.981, 3.086, 9.485], [7.761, 7.039, 10.734], [0.792, 3.009, 8.499], [7.914, 2.068, 6.224], [8.447, 5.785, 8.358], [2.76, 0.124, 5.484], [0.438, 2.083, 5.714], [7.82, 7.09, 9.116], [2.792, 8.955, 5.071], [8.942, 4.829, 11.239], [8.741, 8.4, 8.869], [8.168, 6.053, 11.924], [8.904, 0.291, 9.866], [0.681, 9.227, 9.305], [0.823, 3.657, 5.329], [3.208, 6.453, 11.202], [6.195, 0.747, 9.687], [9.458, 2.475, 12.133], [7.545, 2.659, 10.436], [9.89, 8.28, 12.906], [3.788, 9.513, 7.872], [1.086, 4.467, 7.78], [6.609, 2.054, 5.219], [2.963, 7.455, 5.901], [2.645, 4.922, 11.254], [4.731, 3.863, 5.594], [2.916, 0.068, 13.517], [5.308, 5.943, 9.08], [4.02, 1.155, 5.066], [2.933, 3.305, 10.852], [9.167, 6.82, 12.956], [2.138, 7.683, 11.014], [8.201, 5.135, 6.901], [9.337, 1.757, 5.471], [6.716, 5.608, 6.332], [0.262, 1.123, 17.836], [8.079, 3.522, 6.928], [2.84, 0.066, 7.103], [6.01, 0.874, 8.094], [4.19, 6.64, 9.973], [5.057, 2.26, 5.752], [9.622, 5.495, 6.13], [9.072, 3.294, 10.817], [5.312, 9.592, 17.587], [3.342, 8.028, 7.379], [1.396, 0.926, 5.024], [5.08, 5.308, 6.319], [2.039, 9.14, 10.229], [0.992, 5.522, 16.948], [7.493, 1.018, 7.415], [7.536, 0.514, 12.063], [0.473, 0.564, 13.144], [1.676, 6.366, 5.918], [6.198, 4.851, 9.824], [7.557, 0.959, 10.544], [5.044, 6.385, 15.634], [4.261, 6.503, 5.521], [3.398, 9.455, 9.426], [6.962, 5.088, 18.161], [0.707, 5.04, 6.268], [9.648, 9.33, 9.849], [0.707, 1.94, 7.296], [2.253, 6.425, 16.323], [5.08, 1.998, 7.365], [9.802, 8.83, 11.394], [8.987, 4.738, 22.437], [8.774, 7.276, 19.709], [6.286, 7.175, 8.604], [3.736, 2.152, 23.543], [7.236, 2.152, 23.545], [7.58, 0.676, 14.853], [5.485, 6.101, 23.918], [9.032, 0.952, 13.368], [6.753, 2.023, 17.866], [6.82, 9.659, 18.384], [8.76, 10.131, 20.173], [8.401, 5.262, 16.601], [0.232, 8.875, 22.161], [8.988, 3.296, 23.967], [3.735, 8.874, 22.158], [5.638, 7.449, 19.895], [5.405, 4.904, 20.303], [3.739, 6.152, 21.959], [6.422, 7.692, 14.091], [6.79, 5.575, 12.692], [7.23, 8.873, 22.16], [8.98, 9.987, 22.444], [7.233, 6.154, 21.959], [8.981, 0.852, 23.917], [8.835, 2.027, 19.807], [0.567, 7.062, 19.944], [5.483, 9.991, 22.447], [7.24, 3.624, 22.151], [1.984, 3.294, 23.961], [0.171, 0.563, 19.773], [9.907, 1.584, 15.302], [3.834, 6.564, 19.936], [8.998, 4.75, 20.313], [0.236, 6.155, 21.958], [5.488, 4.74, 22.436], [5.484, 0.856, 23.924], [0.232, 7.398, 23.547], [5.616, 2.286, 20.075], [3.734, 7.398, 23.547], [4.954, 3.43, 16.556], [8.98, 8.542, 23.972], [5.415, 10.302, 20.421], [5.324, 3.642, 18.585], [2.043, 0.146, 20.28], [7.005, 0.868, 19.714], [0.234, 2.151, 23.541], [1.983, 6.099, 23.914], [3.738, 3.623, 22.149], [1.984, 0.852, 23.914], [0.232, 0.904, 21.958], [3.419, 2.946, 19.087], [7.48, 8.988, 15.273], [7.23, 7.398, 23.548], [1.636, 4.241, 17.599], [3.841, 1.085, 19.852], [1.983, 9.986, 22.442], [6.67, 2.173, 15.848], [7.078, 6.164, 19.874], [4.12, 5.644, 18.072], [9.297, 3.832, 17.776], [2.341, 7.828, 20.003], [0.896, 8.255, 13.545], [3.741, 0.904, 21.96], [1.983, 8.541, 23.97], [8.727, 8.747, 18.402], [0.76, 2.843, 19.638], [7.231, 0.904, 21.961], [0.236, 3.624, 22.147], [5.481, 8.545, 23.976], [1.987, 4.738, 22.436], [8.984, 6.101, 23.916], [5.486, 3.298, 23.962], [4.38, 8.223, 17.673], [10.442, 0.432, 16.347], [2.628, 2.998, 14.956], [1.333, 10.017, 15.815], [9.666, 3.444, 19.357], [0.295, 6.415, 18.148], [5.169, 2.041, 14.451], [2.046, 3.85, 19.044], [9.106, 9.814, 16.61], [2.098, 9.292, 14.4], [3.273, 8.395, 14.999], [5.816, 9.721, 16.067], [7.572, 3.894, 15.48], [5.444, 6.292, 13.592], [4.176, 3.341, 14.946], [0.13, 9.062, 19.016], [2.046, 5.184, 20.185], [4.504, 3.045, 10.698], [3.908, 6.775, 16.748], [5.897, 3.5, 10.362], [8.029, 7.483, 16.7], [10.258, 5.429, 15.898], [8.984, 9.286, 13.826], [4.379, 0.296, 18.086], [2.33, 2.365, 12.07]]}, "structure_after_r2SCAN": {"cell_angstrom": [10.5, 10.5, 29.0], "elements": "O O Si O O O O O O Si Si O Si Si Si O O O Si O O O Si O O O Si Si O O Si O O O Si O Si O O Si O O O O O Si O Si O Si Si O O Si Si Si O O O O O Si O O O O Si Si O O O O Hf O O Hf Hf O O Hf O O O Hf O O O O O O O O O Hf O O O Hf Hf O O Hf O Hf O O Hf O Hf O Hf O O O Hf O Hf Hf O O O O O Hf Hf O Hf Hf Hf Hf O O O O O O Hf O O O O Hf O O O V O O V O O Be O V O O O V V O O O V Be O O O O O", "tags": "0111101110000010111110111110000101101110001000100110001101101110110101012112212111112221121122221122211112222121211112222211211211111122112222221111111111111111111111111", "positions_angstrom": [[4.499, 5.243, 7.848], [2.062, 2.828, 9.513], [1.82, 0.847, 12.507], [4.553, 4.718, 13.848], [1.979, 10.336, 11.281], [5.368, 9.921, 7.678], [4.041, 6.861, 12.538], [9.984, 3.121, 9.507], [7.693, 7.04, 10.732], [0.792, 3.009, 8.499], [7.914, 2.068, 6.224], [8.447, 5.785, 8.358], [2.76, 0.124, 5.484], [0.438, 2.083, 5.714], [7.797, 7.081, 9.117], [2.792, 8.955, 5.071], [8.846, 4.84, 11.285], [8.719, 8.394, 8.891], [8.055, 6.069, 11.946], [8.86, 0.308, 9.864], [0.636, 9.28, 9.366], [0.823, 3.657, 5.329], [3.134, 6.425, 11.181], [6.16, 0.77, 9.688], [9.391, 2.5, 12.146], [7.522, 2.667, 10.423], [9.721, 8.318, 12.952], [3.788, 9.513, 7.872], [1.086, 4.467, 7.78], [6.609, 2.054, 5.219], [2.963, 7.455, 5.901], [2.592, 4.889, 11.24], [4.731, 3.863, 5.594], [2.752, 0.115, 13.684], [5.292, 5.932, 9.089], [4.02, 1.155, 5.066], [2.898, 3.272, 10.86], [9.033, 6.847, 12.989], [2.062, 7.636, 10.952], [8.201, 5.135, 6.901], [9.337, 1.757, 5.471], [6.716, 5.608, 6.332], [0.011, 1.175, 17.913], [8.079, 3.522, 6.928], [2.84, 0.066, 7.103], [6.01, 0.874, 8.094], [4.18, 6.611, 10.005], [5.057, 2.26, 5.752], [9.622, 5.495, 6.13], [9.035, 3.32, 10.818], [4.978, 9.751, 17.59], [3.342, 8.028, 7.379], [1.396, 0.926, 5.024], [5.08, 5.308, 6.319], [2.014, 9.13, 10.244], [0.561, 5.655, 17.022], [7.493, 1.018, 7.415], [7.474, 0.522, 12.059], [0.361, 0.557, 13.124], [1.676, 6.366, 5.918], [6.179, 4.834, 9.827], [7.521, 0.975, 10.543], [4.597, 6.33, 15.596], [4.261, 6.503, 5.521], [3.36, 9.458, 9.421], [6.522, 5.177, 18.226], [0.707, 5.04, 6.268], [9.594, 9.344, 9.88], [0.707, 1.94, 7.296], [1.811, 6.57, 16.388], [5.08, 1.998, 7.365], [9.681, 8.867, 11.436], [8.514, 4.846, 22.513], [8.285, 7.37, 19.769], [6.263, 7.164, 8.604], [3.263, 2.259, 23.618], [6.763, 2.26, 23.62], [7.416, 0.797, 14.81], [5.012, 6.208, 23.993], [8.929, 1.005, 13.387], [6.353, 2.058, 17.96], [6.412, 9.734, 18.487], [8.319, 10.235, 20.266], [7.948, 5.299, 16.659], [-0.241, 8.983, 22.237], [8.516, 3.404, 24.042], [3.262, 8.982, 22.234], [5.127, 7.518, 19.933], [4.943, 4.978, 20.363], [3.267, 6.26, 22.035], [6.153, 7.732, 14.235], [6.667, 5.667, 12.73], [6.757, 8.981, 22.235], [8.507, 10.095, 22.52], [6.761, 6.262, 22.035], [8.508, 0.96, 23.992], [8.408, 2.117, 19.86], [0.102, 7.196, 20.024], [5.01, 10.098, 22.523], [6.767, 3.732, 22.226], [1.512, 3.401, 24.036], [-0.274, 0.666, 19.852], [9.802, 1.57, 15.329], [3.341, 6.589, 19.994], [8.536, 4.839, 20.391], [-0.237, 6.262, 22.033], [5.015, 4.848, 22.511], [5.012, 0.963, 23.999], [-0.24, 7.505, 23.623], [5.162, 2.368, 20.14], [3.261, 7.506, 23.623], [4.583, 3.474, 16.599], [8.507, 8.65, 24.047], [4.952, 10.395, 20.492], [4.904, 3.7, 18.633], [1.588, 0.241, 20.366], [6.563, 0.948, 19.801], [-0.239, 2.259, 23.617], [1.511, 6.206, 23.989], [3.265, 3.73, 22.225], [1.511, 0.96, 23.99], [-0.241, 1.011, 22.034], [2.988, 3.03, 19.122], [7.216, 9.114, 15.281], [6.758, 7.506, 23.624], [1.197, 4.369, 17.673], [3.391, 1.157, 19.906], [1.511, 10.093, 22.518], [6.316, 2.073, 15.917], [6.583, 6.27, 19.944], [3.692, 5.786, 18.078], [8.882, 3.934, 17.867], [1.9, 7.904, 20.052], [0.736, 8.291, 13.57], [3.269, 1.011, 22.036], [1.511, 8.649, 24.046], [8.293, 8.824, 18.453], [0.327, 2.941, 19.727], [6.758, 1.012, 22.036], [-0.237, 3.731, 22.223], [5.008, 8.653, 24.052], [1.515, 4.845, 22.511], [8.511, 6.208, 23.991], [5.014, 3.406, 24.038], [4.15, 8.338, 17.514], [10.193, 0.434, 16.444], [2.361, 3.136, 14.893], [1.034, 9.937, 15.91], [9.232, 3.547, 19.449], [-0.133, 6.543, 18.232], [4.845, 2.038, 14.507], [1.611, 3.93, 19.1], [8.758, 9.942, 16.701], [1.878, 9.324, 14.482], [3.044, 8.396, 15.072], [5.642, 10.1, 16.142], [7.196, 3.844, 15.608], [5.261, 6.295, 13.625], [3.922, 3.406, 14.957], [-0.319, 9.151, 19.125], [1.604, 5.243, 20.264], [4.472, 3.032, 10.72], [3.517, 6.879, 16.713], [5.86, 3.49, 10.366], [7.644, 7.625, 16.749], [9.808, 5.539, 15.991], [8.81, 9.313, 13.893], [3.973, 0.381, 18.129], [2.277, 2.333, 12.072]]}, "run_times": ["melt and quench of 2 cells with the learned potential PET-MAD, 64 runs (169 atoms): 3,076 to 5,686 s each on 4 vCPUs (AMD EPYC, Intel Xeon).", "r²SCAN relaxation, 127 runs (169 atoms): 107 to 1,197 s each on 16 vCPUs (AMD EPYC, Intel Xeon).", "HSE06 single point, 4 runs (169 atoms): 589 to 665 s each on 16 vCPUs (AMD EPYC)."]}